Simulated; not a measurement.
{"fragment": "Al(CH3)2", "formula": "AlC2H6", "covered_by": "hfac*, 4 in the cell, or 2.2 a nm²", "abbreviations": {"hfac": "hexafluoroacetylacetonate, C5HO2F6"}, "face": "θ-CuAl₂(001)", "about": "Part of a network of reactions for the thermal atomic layer deposition of CuAl2 on itself. The slab was cut from the crystal at rev-vdW-DF2's lattice (a = 6.044, c = 4.870 Å), and is 7.1 Å thick, with its lowest 55% of atoms held and Al outermost. In rev-vdW-DF2 it had the lowest surface energy of 29 endings of 9 low-index faces that aren't polar, each in its smallest cell, at chemical potentials midway between those of the film's equilibria with its two neighbouring solids. In rev-vdW-DF2's tests of this slab with Cl, CO and an adatom, a finer k-mesh than the energies' moved an energy of adsorption by up to 0.07 eV (5.8%), a wider cell (where the site was the same) by 0.02 eV (1.8%), and more held layers by 0.10 eV (8.0%), where the percentages are of those energies' mean size. The film is taken to be this form of the crystal, though it may grow in another, or be amorphous.", "method": "Plane-wave PAW DFT in our DFT code. rev-vdW-DF2 made the structures and vibrations, from starts that learned potentials proposed, and r²SCAN+rVV10, optB88-vdW and RPBE are single points on those structures. optB88-vdW is close kin to rev-vdW-DF2, so their agreement shows little. RPBE has no dispersion, so it binds large fragments too weakly, to the slab and to each other. A star marks what is adsorbed. Energies are electronic, with no zero-point energy unless they say so. PET-MAD ran with D3 dispersion. The slab is Al80Cu30, with its lowest 60 atoms held, in a cell of 1.83 nm² by 27.5 Å, with a dipole correction. Its k-mesh is 2×2 shifted for structures and 3×3 for energies, which are extrapolated from a Gaussian smearing of 0.2 eV. Each energy had a search for lower electronic states. rev-vdW-DF2's also tested for a magnet, and the other methods have spin only where it found one. In a bond or a structure the slab's atoms are marked (s) and the layer's (l), and z is from the slab's highest atom under the layer alone. Atoms count as bonded within 1.22 times the sum of their covalent radii plus 0.1 Å, and hollows of different stacking aren't told apart. Wavenumbers are with the slab held still, so by the reduced mass the stretch of a bond to one of its atoms is too low, by up to about half where that atom is much the lighter. The layer is held still too, so the stretch of a heavy atom's bond to one of its light atoms can be several times too low. The layer's copies are spectators, and whatever the equation names is added to them. Every structure has that same count, which stay whole on the slab but are arranged anew, and its energy is taken against the layer alone, as its own search arranged it, which needn't be the lowest way. What is added can squeeze the spectators into the rest of a small cell, which can cost more than on a wide face at this coverage. Only a metal atom that is added, bare or in a complex, may bond to spectators, and not if one of its ligands is their like. Any other bond to one counts as another species, and so as another step. Whether such a layer would form, or last at a process's temperature, isn't tested here.", "the_layer_alone_in_rev-vdW-DF2": {"copies_by_their_bonds": {"C to 1 Al; O to 1 Al; O to 2 Al": 2, "C to 1 Al; O to 2 Al (×2)": 2}}, "known_errors": ["Against 9 binding energies of H, O and small molecules on Ru, Rh and Ir, derived from measurements, the mean absolute error was 0.33 eV (29% of the mean size) in rev-vdW-DF2, 0.49 (43%) in r²SCAN+rVV10, 0.33 (29%) in optB88-vdW and 0.29 (25%) in RPBE. In rev-vdW-DF2, all of them were too strong. RPBE's error is mostly that of NH₃ and two alkanes, which it binds too weakly or not at all. In rev-vdW-DF2, 7 differences between them of over 0.2 eV (0.61 on average) were 25% off, and 100% had the right sign. So rev-vdW-DF2 missed our pass mark (0.2 eV and 25%, with differences under 50% off and 85% right in sign). Trends between faces are barely tested. No measured case had a halogen, a precursor or a large ligand, or was on Mo or a compound.", "In all 26 whole reactions that were checked against tabulated enthalpies (of metal halides, carbonyls and RuO₄), all four methods put the way from the gaseous precursor to the film too far uphill, by a mean 1.6 to 1.9 eV a molecule (47% to 57% of the mean size). Their spread doesn't show this error, and how it's shared among the steps is unknown.", "That check is of clean faces. Among spectators only two values were checked, water's binding among O on Ru and CO's barrier to burning among O on Rh (with 0.44 of a layer, against the measured 0.5), and the mean absolute error was 0.18 eV (20% of the mean size) in rev-vdW-DF2, 0.33 (37%) in r²SCAN+rVV10, 0.18 (21%) in optB88-vdW and 0.27 (30%) in RPBE. These are too few for a pass.", "A lower arrangement may exist. A fragment that is no step's reactant has seldom had such a start.", "Of 161 random states and tops on covered faces, a search twice as long from another seed found one lower by over 0.1 eV for 29 (18%), by 1.12 eV at most, and only a higher one for 25. It found one for 1 of the 2 that had none.", "In 14 random cases with no spin in the narrower cells, VASP's r²SCAN+rVV10 gave the saddles' heights over their two ends within 0.008 eV of this program's on average (1.0% of their mean size), and 0.04 eV at worst."], "search": "The learned potential PET-MAD relaxed 122 starts, and then 96 changes to the lowest. Some were set aside, as a spectator broke up (33 starts); it broke up (3 starts). Another learned potential relaxed the lowest again. DFT relaxed 4 of the proposed structures.", "reaction": "Al(solid) + 2 CH4(g) → Al(CH3)2* + H2(g)", "its_energy_eV": {"covered": {"rev-vdW-DF2": 0.73, "r²SCAN+rVV10": 0.61, "optB88-vdW": 0.52, "RPBE": 1.87, "range": "1.35 eV, 145% of their mean size (0.21 eV without RPBE)", "signs": "agree"}, "clean": {"rev-vdW-DF2": 0.77, "r²SCAN+rVV10": 0.75, "optB88-vdW": 0.66, "RPBE": 1.39}}, "rise_from_the_clean_face_eV": {"rev-vdW-DF2": -0.05, "r²SCAN+rVV10": -0.14, "optB88-vdW": -0.14, "RPBE": 0.48, "range": "0.62 eV, 306% of their mean size (0.09 eV without RPBE)", "signs": "differ, but only by RPBE's"}, "in_rev-vdW-DF2": {"bonded": "Al to 3 Al and 1 Cu; C to 1 Al", "bonded_on_the_clean_face": "Al to 4 Al and 1 Cu; C to 1 Al", "bonds_to_the_slab_Å": {"Al1–Cu(s)": [2.52], "Al1–Al(s)": [2.62, 2.67, 2.96], "C6–Al(s)": [2.19]}, "own_bonds_Å": {"Al1–C2": 1.97, "C2–H3": 1.1, "C2–H4": 1.1, "C2–H5": 1.1, "Al1–C6": 2.1, "C6–H7": 1.1, "C6–H8": 1.11, "C6–H9": 1.1}, "bader_charge_e": 0.31, "bader_charges_e": {"Al1": 1.76, "C2": -0.72, "H3": 0.02, "H4": 0.02, "H5": 0.02, "C6": -0.97, "H7": 0.07, "H8": 0.05, "H9": 0.07}, "work_function_eV": {"the_layer_alone": 5.0, "with_it": 4.93}, "wavenumbers_cm-1": "110 117 148 162 180 189 210 247 308 459 547 616 638 654 673 1170 1227 1369 1375 1390 1398 2914 2944 2960 3023 3040 3047", "to_the_nearest_spectators_Å": ["H9–O(l) 2.31", "H8–F(l) 2.39", "H3–F(l) 2.47"], "structure_Å": "Al1 0.00 0.00 1.18; C2 -1.19 0.43 2.70; H3 -1.18 1.51 2.90; H4 -2.23 0.12 2.51; H5 -0.84 -0.10 3.60; C6 1.48 -1.23 2.03; H7 0.92 -1.94 2.65; H8 1.67 -0.32 2.63; H9 2.50 -1.65 1.95; Cu(s) -0.33 -0.47 -1.27; Al(s) -2.06 1.26 -0.52; Al(s) 1.45 1.44 -0.45; Al(s) 1.52 -1.80 -0.09; O(l) 2.69 -3.92 1.58; F(l) 2.63 1.87 2.83; F(l) 0.47 3.34 3.03"}, "notes": ["Some of the clean face's values are from a cell of another width."], "run_times": ["a search for a fragment's layers with the learned potential PET-MAD (208 atoms): 3,384 s on 16 vCPUs (AMD EPYC).", "anneals by molecular dynamics, and relaxations with a learned potential, and not DFT (166 atoms): 98 s on one shared H100.", "relaxations with a learned potential, and not DFT, 2 runs (166 to 175 atoms): 2 s each on one shared H100.", "rev-vdW-DF2 relaxation of a slab in our DFT code, 9 runs (166 to 175 atoms): 114 to 526 s each on 16 vCPUs (AMD EPYC, Intel Xeon).", "rev-vdW-DF2 single point on a slab in our DFT code, with a search for lower electronic states, 3 runs (166 atoms): 124 to 302 s each on 16 vCPUs (AMD EPYC, Intel Xeon).", "a search for a fragment's poses with the learned potential PET-MAD (119 atoms): 547 s on 16 vCPUs (Intel Xeon).", "a search for a fragment's poses among spectators with the learned potential PET-MAD (175 atoms): 2,782 s on 16 vCPUs (Intel Xeon).", "a run of our DFT code that needed more memory, 3 runs (166 to 175 atoms): 266 to 1,320 s each on 16 vCPUs (AMD EPYC, Intel Xeon).", "rev-vdW-DF2 single point on a slab in our DFT code, with a search for lower electronic states, 3 runs (166 to 175 atoms): 151 to 332 s each on 32 vCPUs (AMD EPYC).", "r²SCAN+rVV10 single point on a slab in our DFT code, with a search for lower electronic states, 3 runs (166 to 175 atoms): 269 to 594 s each on 16 vCPUs (AMD EPYC, Intel Xeon).", "optB88-vdW single point on a slab in our DFT code, with a search for lower electronic states, 3 runs (166 to 175 atoms): 115 to 161 s each on 16 vCPUs (AMD EPYC, Intel Xeon).", "RPBE single point on a slab in our DFT code, with a search for lower electronic states, 3 runs (166 to 175 atoms): 128 to 187 s each on 16 vCPUs (Intel Xeon).", "rev-vdW-DF2 force constants of an adsorbate by finite differences in our DFT code, 2 runs (175 atoms): 794 to 1,891 s each on 16 vCPUs (AMD EPYC, Intel Xeon)."]}